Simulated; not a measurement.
{"material": "amorphous Si₀.₇Zr₀.₃O₂ on Si", "family": "amorphous insulators on silicon, germanium and other cubic channels", "design": {"channel": "Si", "host": "Si", "guest": "Zr", "share": 0.3, "nitrogen": 0}, "what": "one periodic stack of amorphous Si₀.₇Zr₀.₃O₂ and Si(001), with two interfaces", "formula": "Zr12O96Si116", "method": "A stack is periodic, with two abrupt interfaces on Si(001), and has no native oxide, interlayer, hydrogen or fixed charge. The insulator has just enough extra anions to take the electrons of the faces' cut bonds. The insulator was melted and quenched between the faces by the learned potential PET-MAD, with every mass set to 25 u, under restraints that keep the channel whole, its back bonds free of anions, the anions apart and the film unpolarised. Then r²SCAN relaxed it for up to about eight steps at one k-point, with the channel's inner planes held, and lined up the two sides by the potentials at their atoms. The insulator's edges are medians over 6 cells of the glass alone, which PET-MAD quenched and r²SCAN relaxed. They are from PBE0 with 1/ε∞ of exact exchange, in one snapshot of PET-MAD's zero-point and 300 K vibrations. The channel's edges are HSE06's at r²SCAN's lattice, with the valence edge raised as spin–orbit coupling raises r²SCAN's. The code is our DFT code, but for the channel's lattice and spin–orbit shift and the glass's ε∞, which are VASP's.", "check_against_measurements": {"summary": "This method failed its check, against internal photoemission from one group on 12 channels and photoemission from seven groups on silicon. Between channels, a change in the insulator's conduction edge over the channel's valence edge was 0.68 eV off (root mean square), where 0.5 was allowed and predicting no change gives 0.70. A change of insulator was 0.69 eV off for electrons, against 0.64, and 0.87 for holes, against 0.92. Without silica, both were about twice as far off as predicting no change. Against internal photoemission, the conduction edges of insulators other than silica lay 0.5 eV too low on silicon, on average, and 0.5 eV too high on germanium. Barriers for holes were 0.7 eV too high on average, and Al₂O₃'s and HfO₂'s on silicon 0.9 to 2.3 eV too high. Nine of the alloy channels weren't compared, SiGe among them. The channel's gap, which the barrier for electrons subtracts, is unchecked, as are the density, the permittivity and the bonds.", "properties": {}}, "caveats": ["The potential feels no long-range field, and it sets where the ions near the interface end up, and so the interface's dipole. Melting eight pairs again in r²SCAN moved their mean barriers by up to 0.7 eV, and the standard errors leave that out.", "A stack has a gap if r²SCAN gives it over 0.3 eV at its one k-point. The others are averaged in, and the mean is unsound if they are the majority.", "By our own rule, a cell is partly crystallised if its cations' strongest Bragg peak is over half a perfect crystal's. Glassy ones have 0.15 to 0.4 of it, and some lie between.", "The hybrid's gaps of these glasses can miss those of real films by about 2 eV either way. Silica's is 9.9 eV against a measured 8.9 (Afanas'ev and Stesmans, 2000)."], "against_photoemission": "This very pair wasn't compared. In the check's SiO₂ on Si, the insulator's conduction edge over the channel's valence edge is 0.11 eV below the median of 3 series of measurements (whose values span 0.2 eV), and the barrier for holes is 1.13 eV above the median of 5 series of measurements (whose values span 0.5 eV). This design may miss by another amount.", "this_stack": {"electron_barrier_ev": 2.482, "hole_barrier_ev": 4.594, "r2scan_gap_at_one_k_point_ev": 0.554}, "mean_of_all_stacks": {"electron_barrier_ev": 2.273, "hole_barrier_ev": 4.801, "percent_with_a_gap": 100.0}, "partly_crystallised": false, "strongest_bragg_peak_of_the_cations": 0.256, "mean_atom_of_the_channel_faces": {"bonds_to_insulator_anions": 2.0, "bonds_to_insulator_cations": 0.0, "bonds_along_the_face": 0.0, "share_with_under_four_bonds": 0.062}, "largest_force_left_ev_angstrom": 0.079, "quench_ps": 13.8, "structure_from_learned_potential": {"lattice_angstrom": [[10.88, 0.0, 0.0], [0.0, 10.88, 0.0], [0.0, 0.0, 31.196]], "sites_fractional": [["Si", 0.9625, 0.963, 0.4232], ["Si", 0.2595, 0.2773, 0.4321], ["Si", 0.989, 0.5126, 0.442], ["Si", 0.2193, 0.7097, 0.4368], ["Si", 0.5002, 0.0033, 0.4382], ["Si", 0.7864, 0.2883, 0.4345], ["Si", 0.4773, 0.4754, 0.4424], ["Si", 0.7589, 0.7688, 0.4351], ["Si", 0.1166, 0.388, 0.3925], ["Si", 0.3756, 0.1293, 0.3939], ["Si", 0.1314, 0.8684, 0.3936], ["Si", 0.3765, 0.6201, 0.3953], ["Si", 0.625, 0.3793, 0.3953], ["Si", 0.8719, 0.1307, 0.3913], ["Si", 0.6181, 0.8766, 0.3924], ["Si", 0.8709, 0.6274, 0.3934], ["Si", 0.0047, 0.2519, 0.3489], ["Si", 0.2517, 0.0019, 0.3503], ["Si", 0.9977, 0.7491, 0.3492], ["Si", 0.2509, 0.5004, 0.3489], ["Si", 0.5024, 0.2517, 0.35], ["Si", 0.7462, 0.9992, 0.3489], ["Si", 0.4976, 0.747, 0.3499], ["Si", 0.7476, 0.5023, 0.3496], ["Si", 0.125, 0.125, 0.3052], ["Si", 0.375, 0.375, 0.3052], ["Si", 0.125, 0.625, 0.3052], ["Si", 0.375, 0.875, 0.3052], ["Si", 0.625, 0.125, 0.3052], ["Si", 0.875, 0.375, 0.3052], ["Si", 0.625, 0.625, 0.3052], ["Si", 0.875, 0.875, 0.3052], ["Si", 0.0, 0.0, 0.2616], ["Si", 0.25, 0.25, 0.2616], ["Si", 0.0, 0.5, 0.2616], ["Si", 0.25, 0.75, 0.2616], ["Si", 0.5, 0.0, 0.2616], ["Si", 0.75, 0.25, 0.2616], ["Si", 0.5, 0.5, 0.2616], ["Si", 0.75, 0.75, 0.2616], ["Si", 0.125, 0.375, 0.218], ["Si", 0.375, 0.125, 0.218], ["Si", 0.125, 0.875, 0.218], ["Si", 0.375, 0.625, 0.218], ["Si", 0.625, 0.375, 0.218], ["Si", 0.875, 0.125, 0.218], ["Si", 0.625, 0.875, 0.218], ["Si", 0.875, 0.625, 0.218], ["Si", 0.0, 0.25, 0.1744], ["Si", 0.25, 0.0, 0.1744], ["Si", 0.0, 0.75, 0.1744], ["Si", 0.25, 0.5, 0.1744], ["Si", 0.5, 0.25, 0.1744], ["Si", 0.75, 0.0, 0.1744], ["Si", 0.5, 0.75, 0.1744], ["Si", 0.75, 0.5, 0.1744], ["Si", 0.125, 0.125, 0.1308], ["Si", 0.375, 0.375, 0.1308], ["Si", 0.125, 0.625, 0.1308], ["Si", 0.375, 0.875, 0.1308], ["Si", 0.625, 0.125, 0.1308], ["Si", 0.875, 0.375, 0.1308], ["Si", 0.625, 0.625, 0.1308], ["Si", 0.875, 0.875, 0.1308], ["Si", 0.9961, 0.999, 0.0878], ["Si", 0.2534, 0.2507, 0.0885], ["Si", 0.0031, 0.492, 0.0863], ["Si", 0.2479, 0.7524, 0.0911], ["Si", 0.506, 0.9995, 0.0875], ["Si", 0.7526, 0.2522, 0.0837], ["Si", 0.5055, 0.4995, 0.0856], ["Si", 0.7501, 0.7501, 0.0849], ["Si", 0.1348, 0.3678, 0.0417], ["Si", 0.3834, 0.132, 0.0463], ["Si", 0.1166, 0.8646, 0.0479], ["Si", 0.3811, 0.6418, 0.0491], ["Si", 0.6278, 0.3792, 0.0375], ["Si", 0.8861, 0.1238, 0.0401], ["Si", 0.63, 0.8815, 0.0399], ["Si", 0.8768, 0.6172, 0.0438], ["Si", 0.0547, 0.2014, 0.9988], ["Si", 0.2513, 0.9945, 0.0139], ["Si", 0.0268, 0.7116, 0.0019], ["Si", 0.2529, 0.5228, 0.0087], ["Si", 0.5213, 0.2283, 0.9961], ["Si", 0.7397, 0.0259, 0.995], ["Si", 0.459, 0.7983, 0.0026], ["Si", 0.767, 0.4974, 0.9942], ["Si", 0.0167, 0.6855, 0.8127], ["Zr", 0.569, 0.2515, 0.6577], ["O", 0.4636, 0.2091, 0.8597], ["O", 0.5852, 0.5357, 0.7213], ["O", 0.8309, 0.9496, 0.6031], ["O", 0.4757, 0.2468, 0.9468], ["Si", 0.1127, 0.4317, 0.6648], ["Si", 0.7085, 0.5596, 0.7488], ["O", 0.5578, 0.8836, 0.7221], ["Si", 0.4693, 0.146, 0.8127], ["Si", 0.4376, 0.153, 0.9077], ["O", 0.5161, 0.5123, 0.9091], ["Zr", 0.4904, 0.3778, 0.549], ["Si", 0.7505, 0.425, 0.591], ["O", 0.0247, 0.5858, 0.576], ["O", 0.6571, 0.0819, 0.652], ["O", 0.8999, 0.7347, 0.6283], ["O", 0.7698, 0.0538, 0.5301], ["O", 0.4659, 0.3429, 0.7047], ["Zr", 0.5311, 0.8484, 0.9014], ["O", 0.2117, 0.4214, 0.6253], ["O", 0.3564, 0.5147, 0.7522], ["Zr", 0.0058, 0.1999, 0.8169], ["Si", 0.671, 0.1438, 0.5059], ["Si", 0.0296, 0.6617, 0.6208], ["O", 0.1396, 0.8937, 0.6869], ["O", 0.3572, 0.4705, 0.9757], ["O", 0.5176, 0.5062, 0.4926], ["Si", 0.3742, 0.503, 0.9245], ["O", 0.6068, 0.0653, 0.4677], ["Zr", 0.9173, 0.3434, 0.9122], ["Zr", 0.1837, 0.466, 0.7715], ["O", 0.0066, 0.8309, 0.7999], ["O", 0.3746, 0.199, 0.7766], ["O", 0.7543, 0.2479, 0.4831], ["O", 0.1639, 0.9843, 0.6106], ["O", 0.9373, 0.0986, 0.8846], ["O", 0.2998, 0.6287, 0.9171], ["O", 0.0089, 0.9807, 0.5434], ["Si", 0.1708, 0.4022, 0.8782], ["O", 0.4369, 0.002, 0.8175], ["Si", 0.1507, 0.0098, 0.56], ["O", 0.0986, 0.6907, 0.8553], ["O", 0.9484, 0.0528, 0.6875], ["O", 0.2496, 0.8621, 0.7953], ["O", 0.3707, 0.3704, 0.4469], ["Si", 0.1167, 0.9316, 0.7986], ["Si", 0.6507, 0.5786, 0.9089], ["O", 0.0991, 0.2961, 0.7763], ["O", 0.0939, 0.3773, 0.5356], ["O", 0.6475, 0.5019, 0.564], ["O", 0.8505, 0.1197, 0.7969], ["Si", 0.3569, 0.4662, 0.6221], ["O", 0.1534, 0.0839, 0.9857], ["O", 0.715, 0.4854, 0.7943], ["O", 0.3483, 0.8986, 0.9908], ["Si", 0.2098, 0.8721, 0.6411], ["O", 0.7068, 0.7067, 0.7566], ["O", 0.1708, 0.154, 0.5538], ["O", 0.4002, 0.5313, 0.579], ["O", 0.3584, 0.8739, 0.6466], ["O", 0.1173, 0.0386, 0.8355], ["O", 0.8235, 0.5059, 0.7199], ["O", 0.1795, 0.1306, 0.6927], ["O", 0.196, 0.3878, 0.7056], ["Zr", 0.8363, 0.1355, 0.6487], ["O", 0.1477, 0.6196, 0.9887], ["O", 0.441, 0.1208, 0.6802], ["O", 0.6309, 0.1271, 0.9945], ["O", 0.5138, 0.0261, 0.9147], ["Si", 0.7226, 0.0574, 0.8103], ["O", 0.9863, 0.7437, 0.9539], ["O", 0.1507, 0.8968, 0.9144], ["O", 0.2059, 0.4615, 0.8328], ["Si", 0.8404, 0.417, 0.6787], ["O", 0.8688, 0.4098, 0.5609], ["O", 0.2931, 0.1232, 0.9105], ["O", 0.3285, 0.324, 0.5337], ["O", 0.4033, 0.9331, 0.4692], ["O", 0.3019, 0.3892, 0.9022], ["Si", 0.4461, 0.4927, 0.7128], ["O", 0.025, 0.2254, 0.9486], ["Si", 0.8145, 0.4905, 0.8334], ["Si", 0.9881, 0.4798, 0.5412], ["Si", 0.0853, 0.0222, 0.7052], ["Si", 0.7777, 0.8072, 0.6107], ["O", 0.2545, 0.9297, 0.5357], ["Si", 0.8822, 0.0362, 0.5635], ["Zr", 0.3175, 0.2204, 0.7171], ["O", 0.0557, 0.5703, 0.6619], ["O", 0.5051, 0.7619, 0.9553], ["Zr", 0.1229, 0.0714, 0.9062], ["O", 0.8979, 0.3659, 0.8399], ["O", 0.443, 0.3371, 0.6179], ["O", 0.2661, 0.7442, 0.4846], ["O", 0.765, 0.2316, 0.9129], ["O", 0.7527, 0.4936, 0.882], ["O", 0.1037, 0.2665, 0.8714], ["O", 0.0662, 0.4751, 0.9059], ["Si", 0.1935, 0.2732, 0.5249], ["O", 0.8885, 0.6174, 0.8251], ["O", 0.6114, 0.151, 0.7964], ["Zr", 0.137, 0.7134, 0.9148], ["O", 0.7167, 0.0285, 0.8625], ["O", 0.7577, 0.2892, 0.6838], ["O", 0.8672, 0.8733, 0.4484], ["O", 0.9606, 0.5352, 0.4944], ["O", 0.689, 0.7125, 0.4766], ["O", 0.78, 0.0009, 0.9447], ["Zr", 0.6034, 0.6676, 0.53], ["Si", 0.3862, 0.8629, 0.8161], ["O", 0.0755, 0.6094, 0.773], ["O", 0.8939, 0.3869, 0.4388], ["O", 0.9779, 0.3559, 0.668], ["O", 0.1889, 0.2273, 0.475], ["O", 0.492, 0.7822, 0.7916], ["O", 0.0854, 0.0181, 0.7573], ["O", 0.7283, 0.7472, 0.5667], ["O", 0.698, 0.9239, 0.789], ["O", 0.6963, 0.5811, 0.9586], ["O", 0.9108, 0.158, 0.5918], ["O", 0.6502, 0.7123, 0.8869], ["O", 0.4622, 0.7837, 0.5325], ["O", 0.8661, 0.4143, 0.9685], ["O", 0.1503, 0.7497, 0.6196], ["Si", 0.6152, 0.8225, 0.765], ["O", 0.6588, 0.8267, 0.6412], ["Zr", 0.5253, 0.9358, 0.6649], ["O", 0.6826, 0.2977, 0.6049], ["Si", 0.7959, 0.0906, 0.9019], ["O", 0.5685, 0.2139, 0.5331], ["O", 0.1106, 0.6132, 0.4424], ["Si", 0.3491, 0.8482, 0.5076], ["O", 0.7903, 0.4893, 0.6365], ["O", 0.3882, 0.8166, 0.8651], ["O", 0.3965, 0.5392, 0.6661]]}, "structure_after_r2scan": {"lattice_angstrom": [[10.88, 0.0, 0.0], [0.0, 10.88, 0.0], [0.0, 0.0, 31.196]], "sites_fractional": [["Si", 0.9619, 0.9615, 0.4221], ["Si", 0.2619, 0.2757, 0.4306], ["Si", 0.9937, 0.5097, 0.4394], ["Si", 0.2218, 0.7084, 0.4349], ["Si", 0.5008, 0.0035, 0.4376], ["Si", 0.7865, 0.2885, 0.4334], ["Si", 0.4767, 0.4752, 0.4393], ["Si", 0.7602, 0.7687, 0.4331], ["Si", 0.1197, 0.3859, 0.3919], ["Si", 0.3771, 0.1285, 0.3936], ["Si", 0.1331, 0.8693, 0.3935], ["Si", 0.3777, 0.6212, 0.3938], ["Si", 0.6257, 0.3789, 0.3946], ["Si", 0.8727, 0.1313, 0.3909], ["Si", 0.6182, 0.8777, 0.3923], ["Si", 0.8721, 0.6275, 0.393], ["Si", 0.0052, 0.252, 0.3483], ["Si", 0.2523, 0.0021, 0.3498], ["Si", 0.9975, 0.7494, 0.3488], ["Si", 0.2516, 0.5003, 0.3482], ["Si", 0.5027, 0.2517, 0.3494], ["Si", 0.7468, 0.9992, 0.3485], ["Si", 0.4988, 0.7481, 0.3491], ["Si", 0.7485, 0.5027, 0.3491], ["Si", 0.125, 0.125, 0.3052], ["Si", 0.375, 0.375, 0.3052], ["Si", 0.125, 0.625, 0.3052], ["Si", 0.375, 0.875, 0.3052], ["Si", 0.625, 0.125, 0.3052], ["Si", 0.875, 0.375, 0.3052], ["Si", 0.625, 0.625, 0.3052], ["Si", 0.875, 0.875, 0.3052], ["Si", 0.0, 0.0, 0.2616], ["Si", 0.25, 0.25, 0.2616], ["Si", 0.0, 0.5, 0.2616], ["Si", 0.25, 0.75, 0.2616], ["Si", 0.5, 0.0, 0.2616], ["Si", 0.75, 0.25, 0.2616], ["Si", 0.5, 0.5, 0.2616], ["Si", 0.75, 0.75, 0.2616], ["Si", 0.125, 0.375, 0.218], ["Si", 0.375, 0.125, 0.218], ["Si", 0.125, 0.875, 0.218], ["Si", 0.375, 0.625, 0.218], ["Si", 0.625, 0.375, 0.218], ["Si", 0.875, 0.125, 0.218], ["Si", 0.625, 0.875, 0.218], ["Si", 0.875, 0.625, 0.218], ["Si", 0.0, 0.25, 0.1744], ["Si", 0.25, 0.0, 0.1744], ["Si", 0.0, 0.75, 0.1744], ["Si", 0.25, 0.5, 0.1744], ["Si", 0.5, 0.25, 0.1744], ["Si", 0.75, 0.0, 0.1744], ["Si", 0.5, 0.75, 0.1744], ["Si", 0.75, 0.5, 0.1744], ["Si", 0.125, 0.125, 0.1308], ["Si", 0.375, 0.375, 0.1308], ["Si", 0.125, 0.625, 0.1308], ["Si", 0.375, 0.875, 0.1308], ["Si", 0.625, 0.125, 0.1308], ["Si", 0.875, 0.375, 0.1308], ["Si", 0.625, 0.625, 0.1308], ["Si", 0.875, 0.875, 0.1308], ["Si", 0.9949, 0.999, 0.0877], ["Si", 0.2511, 0.2522, 0.0881], ["Si", 0.0012, 0.4922, 0.0859], ["Si", 0.2469, 0.7529, 0.0909], ["Si", 0.5029, 0.0011, 0.0875], ["Si", 0.7502, 0.2527, 0.0836], ["Si", 0.5025, 0.5018, 0.0858], ["Si", 0.7484, 0.7508, 0.0853], ["Si", 0.1303, 0.3661, 0.0405], ["Si", 0.3775, 0.1306, 0.0459], ["Si", 0.1128, 0.8628, 0.0476], ["Si", 0.3776, 0.6414, 0.048], ["Si", 0.6204, 0.3787, 0.0377], ["Si", 0.8805, 0.1212, 0.0399], ["Si", 0.6232, 0.8789, 0.0404], ["Si", 0.8717, 0.6168, 0.0436], ["Si", 0.0466, 0.1986, 0.998], ["Si", 0.2456, 0.9928, 0.0134], ["Si", 0.022, 0.7106, 0.0019], ["Si", 0.2483, 0.5225, 0.0082], ["Si", 0.5141, 0.2275, 0.9962], ["Si", 0.7292, 0.0235, 0.9965], ["Si", 0.454, 0.7982, 0.0013], ["Si", 0.7569, 0.498, 0.9951], ["Si", 0.0095, 0.6784, 0.8119], ["Zr", 0.5727, 0.2476, 0.6548], ["O", 0.4509, 0.2076, 0.8593], ["O", 0.5781, 0.5354, 0.72], ["O", 0.8355, 0.9435, 0.6001], ["O", 0.466, 0.2479, 0.947], ["Si", 0.1112, 0.4207, 0.6628], ["Si", 0.7015, 0.5568, 0.7478], ["O", 0.5646, 0.8848, 0.7191], ["Si", 0.459, 0.1465, 0.8121], ["Si", 0.4259, 0.1542, 0.9079], ["O", 0.5084, 0.5102, 0.9071], ["Zr", 0.4826, 0.3812, 0.5431], ["Si", 0.7509, 0.4209, 0.5896], ["O", 0.0332, 0.5785, 0.5743], ["O", 0.6622, 0.0788, 0.6489], ["O", 0.9086, 0.7299, 0.6261], ["O", 0.7707, 0.0544, 0.5291], ["O", 0.4673, 0.3392, 0.7012], ["Zr", 0.5385, 0.854, 0.9008], ["O", 0.2125, 0.4046, 0.6242], ["O", 0.3484, 0.5041, 0.7496], ["Zr", 0.995, 0.1968, 0.8166], ["Si", 0.6712, 0.1459, 0.5057], ["Si", 0.037, 0.6545, 0.6189], ["O", 0.1398, 0.8862, 0.6845], ["O", 0.3503, 0.4725, 0.9738], ["O", 0.5191, 0.5071, 0.4901], ["Si", 0.3662, 0.5016, 0.9227], ["O", 0.6025, 0.0661, 0.469], ["Zr", 0.9054, 0.3463, 0.9133], ["Zr", 0.1747, 0.4573, 0.7698], ["O", 0.9974, 0.824, 0.7996], ["O", 0.3714, 0.208, 0.775], ["O", 0.7531, 0.2485, 0.4819], ["O", 0.1623, 0.9751, 0.6084], ["O", 0.9308, 0.065, 0.8868], ["O", 0.2922, 0.6267, 0.9139], ["O", 0.0103, 0.9724, 0.5401], ["Si", 0.1613, 0.3942, 0.8773], ["O", 0.4178, 0.0045, 0.8128], ["Si", 0.1515, 0.0001, 0.5577], ["O", 0.0902, 0.6815, 0.8547], ["O", 0.9516, 0.0528, 0.6837], ["O", 0.2392, 0.8535, 0.7968], ["O", 0.3712, 0.3698, 0.4476], ["Si", 0.1072, 0.9254, 0.7979], ["Si", 0.6427, 0.5768, 0.9084], ["O", 0.0765, 0.2945, 0.7742], ["O", 0.089, 0.3659, 0.5348], ["O", 0.6415, 0.4934, 0.5642], ["O", 0.8404, 0.1105, 0.7993], ["Si", 0.3552, 0.4575, 0.6198], ["O", 0.1449, 0.0806, 0.9849], ["O", 0.706, 0.4809, 0.7931], ["O", 0.3431, 0.8981, 0.9899], ["Si", 0.2133, 0.8659, 0.6394], ["O", 0.6997, 0.7036, 0.756], ["O", 0.1709, 0.1439, 0.5514], ["O", 0.3897, 0.5249, 0.5761], ["O", 0.3619, 0.8721, 0.6448], ["O", 0.1077, 0.0359, 0.8335], ["O", 0.8177, 0.5053, 0.7187], ["O", 0.1847, 0.1195, 0.6928], ["O", 0.1909, 0.3751, 0.7041], ["Zr", 0.8394, 0.1394, 0.6453], ["O", 0.1434, 0.6195, 0.9875], ["O", 0.4468, 0.1169, 0.6776], ["O", 0.6269, 0.1305, 0.9926], ["O", 0.5021, 0.0283, 0.9148], ["Si", 0.7117, 0.0498, 0.8123], ["O", 0.9787, 0.7413, 0.9539], ["O", 0.1494, 0.8894, 0.9135], ["O", 0.1946, 0.4496, 0.831], ["Si", 0.8348, 0.415, 0.6778], ["O", 0.8668, 0.415, 0.5584], ["O", 0.2818, 0.1246, 0.9104], ["O", 0.324, 0.3144, 0.5323], ["O", 0.403, 0.9318, 0.468], ["O", 0.2935, 0.3866, 0.9009], ["Si", 0.4411, 0.487, 0.7106], ["O", 0.0133, 0.2234, 0.9478], ["Si", 0.8048, 0.4846, 0.8327], ["Si", 0.991, 0.4761, 0.5389], ["Si", 0.0848, 0.0142, 0.7032], ["Si", 0.7854, 0.8013, 0.6087], ["O", 0.2579, 0.9205, 0.5349], ["Si", 0.8858, 0.0312, 0.5608], ["Zr", 0.3221, 0.2141, 0.7142], ["O", 0.0601, 0.5612, 0.6598], ["O", 0.5021, 0.7651, 0.9537], ["Zr", 0.1142, 0.0628, 0.9063], ["O", 0.8868, 0.3603, 0.8396], ["O", 0.4513, 0.3362, 0.6147], ["O", 0.2729, 0.7373, 0.4828], ["O", 0.7679, 0.2195, 0.9106], ["O", 0.7444, 0.4892, 0.8817], ["O", 0.0917, 0.2592, 0.8708], ["O", 0.0582, 0.4694, 0.9049], ["Si", 0.1892, 0.2642, 0.5228], ["O", 0.8809, 0.6095, 0.8235], ["O", 0.6033, 0.1456, 0.7983], ["Zr", 0.128, 0.7076, 0.9143], ["O", 0.7041, 0.0157, 0.8643], ["O", 0.753, 0.2881, 0.6846], ["O", 0.8669, 0.8738, 0.4478], ["O", 0.9689, 0.5332, 0.4924], ["O", 0.6935, 0.7097, 0.4751], ["O", 0.7631, 0.9891, 0.9459], ["Zr", 0.6092, 0.6635, 0.5279], ["Si", 0.3793, 0.8617, 0.8146], ["O", 0.0696, 0.603, 0.772], ["O", 0.8935, 0.3866, 0.4383], ["O", 0.9719, 0.3509, 0.6661], ["O", 0.1864, 0.2235, 0.4726], ["O", 0.4785, 0.783, 0.7863], ["O", 0.0777, 0.0054, 0.755], ["O", 0.7357, 0.738, 0.5652], ["O", 0.6861, 0.9175, 0.7906], ["O", 0.6864, 0.5786, 0.9583], ["O", 0.9189, 0.1519, 0.5891], ["O", 0.6485, 0.7092, 0.886], ["O", 0.4689, 0.7806, 0.5306], ["O", 0.855, 0.4135, 0.9689], ["O", 0.1596, 0.7397, 0.6185], ["Si", 0.6079, 0.8197, 0.7634], ["O", 0.6667, 0.8215, 0.6393], ["Zr", 0.5325, 0.9324, 0.6616], ["O", 0.7027, 0.2865, 0.6054], ["Si", 0.7908, 0.0751, 0.903], ["O", 0.5723, 0.2185, 0.5342], ["O", 0.1146, 0.6114, 0.4404], ["Si", 0.3533, 0.8425, 0.5058], ["O", 0.7874, 0.4878, 0.6353], ["O", 0.3981, 0.8189, 0.8635], ["O", 0.3904, 0.5329, 0.6638]]}, "definitions": "The barrier for holes is the channel's valence edge less the insulator's, and that for electrons is the insulator's conduction edge less the channel's. By our own rule, the glass's valence edge passes over one filled level for every 20 anions, which in oxides usually puts it 0.2 to 0.7 eV under the highest, and with nitrogen can put it further. Its conduction edge passes over up to as many empty levels that are spread over fewer than ten atoms.", "run_times": ["r²SCAN and HSE06 on the channel's crystal in our DFT code (8 atoms): 26 s on 16 vCPUs (Intel Xeon).", "melt, quench and vibrations of the glass with PET-MAD, 6 runs (111 atoms): 1,100 to 2,789 s each on 4 vCPUs (AMD EPYC, Intel Xeon).", "r²SCAN relaxation of the glass in our DFT code, 6 runs (111 atoms): 137 to 367 s each on 16 vCPUs (AMD EPYC, Intel Xeon).", "levels of the glass in our DFT code, once with HSE06 and twice with dielectric-dependent PBE0, 6 runs (111 atoms): 236 to 490 s each on 16 vCPUs (AMD EPYC, Intel Xeon).", "melt and quench of the insulator on the channel with PET-MAD, 10 runs (224 atoms): 1,197 to 2,901 s each on 16 vCPUs (AMD EPYC, Intel Xeon).", "r²SCAN relaxation of the stack in our DFT code, 10 runs (224 atoms): 91 to 194 s each on 16 vCPUs (AMD EPYC, Intel Xeon)."]}